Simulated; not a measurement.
{"formula": "Zr2V17", "space_group": "R-3m", "property": "relaxed structure and formation energy", "method": {"name": "r²SCAN", "program": "dft", "known_error": "On magnetic metals in our tests, it missed measured formation enthalpies by 0.08 eV per atom and volumes by 2% on average. Its competing phases and elements may have used any of our builds. Put on one zero, their energies agreed within 0.13 meV per atom in nine of ten, but about one magnetic run in fifty ended in another state."}, "notes": ["A learned potential took the relaxation's first steps, and DFT finished it. No distortion of lower symmetry was looked for, except any that an order of spins or orbitals brings, so the crystal may be unstable against one.", "The hull is built from a list of measured and predicted phases of these elements, in the same method. Most of those were relaxed by a learned potential and then loosely by DFT, which in a few left the potential's cell as it was.", "In our tests the cohesive energies of 22 transition metals missed by 0.4 eV per atom on average, and a compound carries its elements' errors in proportion.", "The states at the Fermi level are averaged over about 0.1 eV.", "A label such as V1 counts that element's sites, in the structure's order.", "The formation energy is relative to ω-Zr (lower in r²SCAN than its usual form) and bcc V.", "Our list of phases has no other structure of this formula, so none was compared.", "r²SCAN can give a metal moments that are too large, or that the real one lacks, and can choose the wrong order."], "values": {"formation_energy_eV_per_atom": 0.111, "energy_above_hull_meV_per_atom": 111, "cohesive_energy_eV_per_atom": 4.67, "band_gap_eV": 0.0, "states_at_fermi_level_per_eV_per_atom": 0.88, "unenhanced_sommerfeld_coefficient_mJ_per_K2_per_mol_of_atoms": 2.08, "density_g_per_cm3": 6.18, "volume_Å3_per_atom": 14.82, "magnetic_order": "ferrimagnetic", "kind_of_order_is_decided_in_this_method": true, "net_moment_μB_per_formula_unit": 1.2, "dimensions_of_bonding": 3, "is_polar": false, "nearest_neighbours_Å": {"V–V": 2.36, "Zr–V": 2.98}, "neighbours": {"Zr": "19 V at 2.98 to 3.38 Å", "V1": "13 V (1 at 2.36 and 12 at 2.71 to 2.95 Å) and 1 Zr at 2.98 Å", "V2": "10 V (4 at 2.48, 4 at 2.60 and 2 at 2.71 Å) and 2 Zr at 3.30 Å [icosahedron]", "V3": "10 V at 2.48 to 2.95 Å and 2 Zr at 3.08 Å", "V4": "9 V at 2.53 to 2.85 Å and 3 Zr (1 at 3.09, 1 at 3.21 and 1 at 3.38 Å)"}, "lowest_mixture_of_other_formulas": [{"formula": "V", "share_of_atoms": 0.895}, {"formula": "Zr", "share_of_atoms": 0.105}], "energy_above_that_mixture_meV_per_atom": 111}, "structure": {"cell": {"a": 8.856, "c": 12.438}, "sites": [["Zr", "6c", 0, 0, 0.3346], ["V", "6c", 0, 0, 0.0947], ["V", "9d", 0.5, 0, 0.5], ["V", "18f", 0.3051, 0, 0], ["V", "18h", 0.1625, 0.8375, 0.4815]], "relaxed_in": "r²SCAN", "before_relaxation": {"source": "a calculated one from the Alexandria database", "space_group": "R-3m", "cell": {"a": 8.919, "c": 12.365}, "sites": [["Zr", "6c", 0, 0, 0.3333], ["V", "6c", 0, 0, 0.0956], ["V", "9d", 0.5, 0, 0.5], ["V", "18f", 0.3034, 0, 0], ["V", "18h", 0.1622, 0.8378, 0.4825]]}}, "run_times": {"relaxation_and_ground_state": ["The learned potential PET-OMat, first guess at the structure, which DFT may not use (19 atoms): 11 s on 4 vCPUs (Intel Xeon).", "r²SCAN single point (19 atoms, 50 k-points, spin-polarised): 12 min on 4 vCPUs (Intel Xeon).", "r²SCAN single point, 3 runs (38 atoms, 4×4×4 k-mesh, spin-polarised, light settings): 3.4 to 7.2 min each on 16 vCPUs (Intel Xeon), summing to 15 min.", "r²SCAN relaxation, 3 runs (7 steps): from 44 s (19 atoms, 175 k-points) to 4.4 min (38 atoms, 108 k-points, spin-polarised) on 16 vCPUs (Intel Xeon), summing to 6.3 min.", "r²SCAN single point, 18 runs (19 atoms, 112 k-points, light settings): from 17 s to 1.8 min (spin-polarised) on 4 vCPUs (Intel Xeon), summing to 21 min.", "r²SCAN single point, 64 runs: from 16 s (19 atoms, 112 k-points, spin-polarised, light settings) to 2.2 min (38 atoms, 200 k-points, spin-polarised) on 16 vCPUs (Intel Xeon), summing to 56 min.", "r²SCAN single point with band energies (19 atoms, 400 k-points, bands at 98 k-points, spin-polarised): 59 s on 16 vCPUs (Intel Xeon).", "Together these used 23 vCPU-hours."]}}